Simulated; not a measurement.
{"material": "amorphous Si₆₇La₃₃ oxynitride with 39% N", "nominal_atomic_percent": {"La": 13.01, "N": 23.62, "O": 36.94, "Si": 26.42}, "how_its_cells_were_made": "The learned potential PET-MAD-S 1.6 cooled 6 melts of about 100 atoms (starting temperature 3700 to 4300 K) at 81 to 94 K/ps, with its pressure corrected to DFT's, to 45% of their starting temperature, and then to 300 K in a few ps. VASP, in r²SCAN+rVV10 without spin, then relaxed each glass's atoms and volume at 0 K. Springs kept the hot anions from pairing. So fast a quench leaves more disorder than a real glass has, and the composition may really crystallise or unmix.", "cells": 6, "density": {"method": "The volume that VASP's r²SCAN+rVV10 gave after the learned potential's quench.", "known_error": "It was 4% from the measured density (root mean square) in 45 oxide glasses and dense films.", "g_per_cm3": 4.24}, "thermal_conductivity": {"method": "Calculated by the harmonic theory of Allen and Feldman, in r²SCAN+rVV10 without spin, by our plane-wave PAW DFT code. That relaxed each cell's atoms again at its volume, to 0.003 eV/Å, and found its force constants by perturbation theory, at 500 eV and Γ. They were interpolated to 4×4×4 wavevectors, with the long-ranged forces of the Born charges. A mode's diffusivity sums its couplings to the others by the heat flux, and we gave that sum's delta function a Gaussian's standard deviation of 1.3 to 1.4 meV, which is four spacings of the lower half of the modes. The modes have Bose–Einstein statistics, and the structure is frozen at every temperature. Anharmonicity, the long free paths of sound waves, any electrons' heat and a film's interfaces are left out.", "known_error": "It usually reads low, and it failed its check on films. For about 55 bulk oxide glasses at room temperature, it gave a median 0.8 of the measured value, and 0.65 to 1.1 for eight in ten. About a quarter of those were measured as diffusivities, which we multiplied by our own heat capacities. For 19 oxide and nitride films the median was 0.8 too, but that range was 0.5 to 1.6, and it predicted the changes between one laboratory's films no better than assuming none. In–Zn and In–Ga–Zn oxides read 0.45 to 0.75, and no oxide of Hf or Zr could be checked. Other temperatures are nearly unchecked, and the cold values can be much lower still, as Si₃N₄'s was at 100 K.", "numerical_tests": "In tests on three to fourteen oxide cells each, other k-points, a higher cutoff or HSE06 moved the value at 300 K by under 2%. Twice the atoms moved Al₂O₃'s by 2%, and SiO₂'s by −1 ± 8%. VASP's force constants, with our own sum, agreed within 3% in two cells.", "at_300_k_w_per_m_k": 0.708, "its_standard_error_over_the_cells": 0.008, "by_cell_at_300_k_w_per_m_k": {"1": 0.714, "2": 0.71, "3": 0.716, "4": 0.693, "5": 0.678, "6": 0.738}, "thermal_diffusivity_at_300_k_mm2_per_s": 0.357, "by_temperature_w_per_m_k": {"100 K": 0.337, "150 K": 0.475, "200 K": 0.577, "250 K": 0.652, "300 K": 0.708, "400 K": 0.784, "500 K": 0.831, "600 K": 0.86}}, "minimum_thermal_conductivity": {"method": "Cahill and Pohl's formula, for comparison, with the speeds of sound from Voigt's averages of VASP's r²SCAN+rVV10 elastic constants. For those a learned potential proposed how the ions follow a strain.", "known_error": "For about 75 oxides and nitrides, the value at 300 K was a median 1.0 times the measured one, and 0.7 to 1.6 for eight in ten. Such cells' Young's moduli average about a fifth under the measured ones, so the speeds are probably a tenth low.", "longitudinal_and_transverse_speeds_km_per_s": [5.89, 3.14], "at_300_k_w_per_m_k": 1.0, "at_high_temperature_w_per_m_k": 1.2}, "thermodynamics": {"method": "Our harmonic sums over the same r²SCAN+rVV10 modes of our DFT code, at constant volume.", "known_error": "They weren't checked against measurements. They leave out anharmonicity, expansion, the glass transition and the configurational entropy.", "heat_capacity_j_per_g_k": {"100 K": 0.182, "150 K": 0.275, "200 K": 0.352, "250 K": 0.415, "300 K": 0.467, "400 K": 0.543, "500 K": 0.592, "600 K": 0.624}, "vibrational_entropy_at_300_k_j_per_k_and_mole_of_atoms": 16.4, "zero_point_energy_mev_per_atom": 90.4}, "vibrations": {"method": "Our sums over the same harmonic r²SCAN+rVV10 modes and Allen–Feldman diffusivities of our DFT code, with the cells pooled. A participation ratio is 1 where all atoms share a mode's energy equally.", "known_error": "They weren't checked against measurements. In four cells of various glasses, VASP's wavenumbers agreed within about 5 cm⁻¹ (root mean square). So small a cell describes the lowest band poorly, and overstates a localised mode's participation ratio.", "columns": ["per cent of the modes", "their mean diffusivity in mm²/s", "per cent of the conductivity at 300 K", "their mean participation ratio at Γ", "per cent of the infrared intensity at Γ, by the Born charges of every cell"], "by_wavenumber_per_cm": {"0 to 100": [8.1, 0.549, 19.0, 0.13, 1.0], "100 to 200": [14.1, 0.411, 24.0, 0.31, 5.5], "200 to 300": [13.1, 0.358, 18.0, 0.41, 4.9], "300 to 400": [12.3, 0.363, 15.3, 0.41, 5.9], "400 to 500": [11.5, 0.355, 12.1, 0.42, 9.6], "500 to 600": [7.4, 0.258, 4.9, 0.35, 5.4], "600 to 700": [5.3, 0.151, 1.6, 0.27, 4.4], "700 to 800": [6.1, 0.149, 1.5, 0.21, 11.2], "800 to 900": [6.8, 0.157, 1.3, 0.16, 17.3], "900 to 1000": [7.5, 0.174, 1.3, 0.16, 18.4], "1000 to 1100": [5.5, 0.212, 0.9, 0.12, 12.3], "1100 to 1200": [1.8, 0.147, 0.1, 0.06, 3.5], "1200 to 1300": [0.3, 0.025, 0.0, 0.02, 0.6]}}, "dielectric_response": {"method": "Perturbation theory in r²SCAN+rVV10 by our DFT code, on a shifted 2×2×2 mesh, with the ions' part from the harmonic modes at Γ. One soft mode can dominate that part in a cell, so these are medians over every cell.", "known_error": "These weren't themselves checked against measurements. In 356 oxide cells both constants were a median 2% above those of a method in VASP, whose static constant erred by about 25% against measured oxides. That one was 1.6 to 1.8 times too high for five of nine films with much La or Zr, and only 0.4 to 0.6 of the four highest measured constants, those of Nb₂O₅, SrTa₂O₆, LaLuO₃ and a bismuth borate.", "electronic_dielectric_constant": 3.68, "static_dielectric_constant": 13.4, "mean_born_charges_e": {"La": 4.05, "N": -2.43, "O": -2.13, "Si": 3.14}}, "run_times": ["r²SCAN+rVV10 relaxation, perturbation theory with a field and Allen–Feldman sums in our DFT code, 6 runs (96 to 104 atoms): 412 to 507 s each on 16 vCPUs (AMD EPYC)."]}